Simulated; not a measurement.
{"formula": "Mn3In2Sb3O14", "space_group": "C2/m", "property": "surface energy and band edges", "of": {"face": "(2 0 -1)", "terminations": ["half a plane of O, with O at 0.23 Å beneath it as cut", "half a plane of O, with O at 1.36 Å beneath it as cut"]}, "method": {"name": "r²SCAN+U (U = 1.7 eV on Mn) on a slab", "program": "dft"}, "notes": ["The cut leaves half of one plane on each side, and a face that ends in a whole plane can have very different values.", "The slab's two sides differ, so its energy and stress are their means, and any pair of numbers is in the order of the terminations.", "The slab is bare and stoichiometric. A learned potential (PET-OMat) chose its cut and starting positions, from which r²SCAN+U relaxed it, with its middle held.", "The values leave out spin–orbit coupling.", "The remaining notes are on the crystal's structure and ground state.", "In our tests on oxides of divalent Mn or Ni, the gap in r²SCAN with a U was mostly too narrow, by up to 1.8 eV.", "r²SCAN+U can choose the wrong magnetic order, or give one to a crystal that really has none."], "caution": "Some of these results are doubtful; see the notes after them.", "values": {"mean_surface_energy_J_per_m2": null, "ionisation_energy_eV": null, "electron_affinity_eV": null}, "structure": {"cell": {"a": 12.165, "b": 7.097, "c": 7.252, "beta": 124.18}, "sites": [["Mn", "2a", 0, 0, 0], ["Mn", "2b", 0, 0.5, 0], ["Mn", "2c", 0, 0, 0.5], ["In", "4f", 0.25, 0.25, 0.5], ["Sb", "2d", 0, 0.5, 0.5], ["Sb", "4e", 0.25, 0.25, 0], ["O", "4i", 0.1271, 0, 0.3815], ["O", "4i", 0.1701, 0, 0.9372], ["O", "4i", 0.4034, 0, 0.6392], ["O", "8j", 0.119, 0.289, 0.6782], ["O", "8j", 0.1285, 0.3009, 0.0901]], "relaxed_in": "r²SCAN+U (U = 1.7 eV on Mn)", "starting_structure": "a calculated one from the Materials Project", "slab": {"atoms": 132, "thickness_A": 17.3, "surface_cell": {"a": 7.1, "b": 12.65, "gamma": 90.0}}}, "ground_state": {"method": "r²SCAN+U", "program": "dft", "energy_above_hull_meV_per_atom": 40, "magnetic_order": "ferrimagnetic", "kind_of_order_is_decided_in_this_method": false}, "notes_on_the_results": {"notes": ["The slab, or the cell that it's set against, may not have kept the crystal's state of spins and orbitals, since the slab has under a quarter of that cell's gap. So its figures are unreliable, and none is given as a value.", "The cut breaks 10.0 Mn–O (1.93 to 2.51 Å), 8.9 In–O (2.35 to 2.57 Å) and 3.3 Sb–O (1.93 to 1.96 Å) bonds per nm², for the two new faces together.", "In the slab's middle, the orbitals that have a U started from the crystal's own filling. Near its faces they went on from a thinner slab's, which had started from that too. The free atoms were slightly shaken. Some or all of the outer Mn ions ended in another filling than the crystal's. The outer ions' other fillings weren't searched, and one may lie lower.", "The remaining notes are on the crystal's structure and ground state.", "The magnetic order is undecided, since the lowest states are too close to rank with confidence."], "on_the_method": {"known_error": "None applies, since it gives no value."}}, "run_times": {"this_property": ["The learned potential PET-OMat, first guess at the structure, which DFT may not use (22 atoms): 11 s on 4 vCPUs (AMD EPYC).", "The learned potential PET-OMat, screening and relaxations of candidate slabs, 3 runs (at most 96 atoms): from 4.5 min to 11 min (both of those: 1 face) on 16 vCPUs, summing to 26 min.", "r²SCAN+U single point, 30 runs (spin-polarised): from 12 s (44 atoms, 30 k-points) to 30 min (66 atoms, 64 k-points, cell with vacuum) on 16 vCPUs, summing to 2.9 h.", "r²SCAN+U single point, 3 runs (22 atoms, 45 k-points, spin-polarised): 32 to 63 s each on 4 vCPUs (Intel Xeon), summing to 2.2 min.", "r²SCAN+U single point, 4 runs (132 atoms, 40 k-points, spin-polarised, cell with vacuum): 13 to 33 min each on 32 vCPUs (Intel Xeon), summing to 85 min.", "r²SCAN+U relaxation in a fixed cell, 15 runs (spin-polarised): from 53 s (44 atoms, 30 k-points, 6 steps) to 15 min (88 atoms, 18 k-points, cell with vacuum, 5 steps) on 16 vCPUs, summing to 90 min.", "r²SCAN+U relaxation in a fixed cell, 4 runs (spin-polarised): from 11 min (44 atoms, 480 k-points, 9 steps) to 18 min (132 atoms, 18 k-points, cell with vacuum, 15 steps) on 32 vCPUs, summing to 53 min.", "HSE06 single point (22 atoms, 3×3×3 k-mesh, spin-polarised): 19 s on 16 vCPUs (AMD EPYC).", "r²SCAN+U single point with band energies (22 atoms, 3×3×3 k-mesh, bands at 1 k-point, spin-polarised): 23 s on 4 vCPUs (Intel Xeon).", "r²SCAN+U single point with band energies (132 atoms, 12 k-points, bands at 17 k-points, spin-polarised, cell with vacuum): 19 min on 16 vCPUs (Intel Xeon).", "HSE06 single point, unfinished, 3 runs (88 atoms, 6 k-points, spin-polarised, cell with vacuum): 5.0 to 10 h each on 32 vCPUs (Intel Xeon), summing to 20 h.", "HSE06 single point (44 atoms, 9 k-points, spin-polarised, cell with vacuum): 88 min on 16 vCPUs (Intel Xeon).", "Together these used 820 vCPU-hours.", "These runs were for 7 cuts of its faces together."]}}